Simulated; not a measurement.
{"property": "migration barrier of a dopant or an impurity", "host": "SnO2", "host_structure": "rutile", "guest": "Co", "defect": "interstitial Co", "charge": 2, "unpaired_electrons": 3, "choice_of_charge": "A rough first look in r²SCAN tried the charges +3, +2, +1 and 0, and set aside 0, for which it had no lowest form that held its carriers. This one was taken as the lowest of the rest over part of the gap. It needn't be the stable one at a given Fermi level.", "definition": "The highest point of the lowest path that was found on which the guest can travel without end in at least one direction, counted from the defect's lowest form (a form is a relaxed local minimum), at a fixed charge and spin. As for diffusion in equilibrium, the path needn't pass through that form, though a guest that starts there has to get out of it first. The guest may take a host atom's site while that atom stays beside it (within 3.3 Å for the lowest form, unless the path has a lower one, and about 4.7 Å on the way, or 0.3 Å more in the larger cell). It leaves out the energy to form the defect, and any trapping at others.", "method": "Plane-wave PAW DFT in our DFT code, on the host's r²SCAN lattice, with the supercell fixed and all atoms free. Forms were relaxed from many starts and joined by climbing-image elastic bands, in r²SCAN at 420 eV, in 72 sites with one mean-value k-point. The search then went on from its low forms and hops in 270 sites with one mean-value k-point. In all it took 102 relaxations and 44 bands in r²SCAN. r²SCAN's barrier is from single points on the deciding structures, at 520 eV with 2×2×2 k-points. HSE06's adds to each of those the change from r²SCAN to HSE06 in the 72-site cell, where both relaxed the forms and the bands. HSE06 had no search of its own. The number of unpaired electrons was held, and a path on which it changes could be lower. A charged cell has a uniform background, and no correction, which would nearly cancel in a barrier. There is no zero-point, thermal, spin–orbit or added dispersion term.", "known_errors": "Against measured barriers of interstitials, r²SCAN missed 13 in covalent semiconductors, mostly silicon, by 0.11 eV on average (at worst 0.75 too low); 5 of H, Li and He in TiO₂, SnO₂ and In₂O₃ by 0.42 eV on average (at worst 1.15 too low); and 10 loosely measured ones, most in nitrides, by 0.43 eV on average (at worst 1.15 too low). HSE06 did about as well. None was of a halogen or in HfO₂, ZrO₂ or Al₂O₃, and a measured barrier can include trapping or be along a harder direction. The search can miss a lower form or path. A second one, with other random starts and twice the effort, moved 3 of 97 barriers by over 0.1 eV. VASP, on the same structures, came within 0.02 eV of 18 r²SCAN barriers of closed-shell defects in hosts with a gap, on average, and 0.11 at worst.", "migration_barrier_eV": {"r2SCAN": 0.22, "HSE06": 0.23}, "r2SCAN_barrier_is_for_travel": "along [0 0 1]", "directions": {"about": "These are r²SCAN's as relaxed, and those by extent count from form A. Directions and planes are in the conventional cell, and stand for their equivalents, which together may span more dimensions than one path does. All but the lowest had a lighter search, and so are upper bounds.", "r2SCAN_barriers_by_extent_of_travel_eV": {"along [0 0 1]": 0.22, "in all three dimensions": 1.68}}, "path": {"about": "Structures and energies here are r²SCAN's as relaxed, before the final single points, and energies count from form A. A letter stands for all of a form's copies by symmetry, and a hop may be taken either way. Up to five of the lowest forms are listed, with those on the path. Other atoms than those named may lie well off their sites.", "forms": {"A": {"r2SCAN_energy_eV": 0.0, "is": "Co between the sites. Nearest to the guest are 2 O at 1.90 Å and 4 O at 2.17 to 2.18 Å."}}, "hops": [{"hop": 1, "between": ["A", "A"], "largest_moves": "Co by 1.6 Å", "r2SCAN_energies_along_it_eV": [0.0, 0.13, 0.22, 0.13, 0.0], "is_the_highest": true}], "a_sequence_of_hops_that_repeats": [1], "at_the_highest_saddle": "Nearest to the guest are 4 O at 1.93 Å."}, "other_spins_with_energies_over_this_lowest_form": [{"unpaired_electrons": 1, "lowest_form_eV": {"r2SCAN": 0.06, "HSE06": 0.34}, "top_of_its_path_eV": {"r2SCAN": 0.99, "HSE06": 1.18}}], "r2SCAN_as_relaxed_by_sites_in_the_supercell_eV": {"72": 0.24, "270": 0.22, "72, for the larger cell's form and saddle": 0.23}, "structures": {"about": "The cells are the host's r²SCAN ones. The atoms are those within 4.5 Å of the guest, in Å from it, as r²SCAN relaxed them. The saddle needn't lie beside the lowest form.", "space_group": "P4_2/mnm (136)", "conventional_cell_ang": [[4.76, 0.0, 0.0], [0.0, 4.76, 0.0], [0.0, 0.0, 3.2]], "supercell_ang": [[14.28, 0.0, 0.0], [0.0, 14.28, 0.0], [0.0, 0.0, 16.002]], "lowest_form": ["Co 0.00 0.00 0.00", "O 1.05 1.59 0.00", "O -1.05 -1.59 0.00", "O 1.36 -0.84 -1.47", "O -1.36 0.84 -1.47", "O 1.37 -0.85 1.47", "O -1.37 0.85 1.47", "Sn 2.65 0.04 0.00", "Sn -2.65 -0.04 0.00", "Sn -0.01 2.50 -1.63", "Sn 0.01 -2.50 -1.63", "Sn -0.01 2.50 1.63", "Sn 0.01 -2.50 1.63", "O -0.94 3.32 0.00", "O 0.94 -3.32 0.00", "O -0.90 -1.47 -3.17", "O 0.90 1.47 -3.17", "O 0.90 1.47 3.17", "O -0.90 -1.47 3.17", "O 3.34 0.93 -1.64", "O -3.34 -0.93 -1.64", "O 3.34 0.93 1.65", "O -3.35 -0.93 1.65", "Sn 2.35 0.00 -3.20", "Sn -2.35 0.00 -3.20", "Sn 2.35 0.00 3.20", "Sn -2.35 0.00 3.20", "O 3.89 -1.50 0.00", "O -3.89 1.50 0.00", "O 1.46 3.89 1.60", "O -1.46 -3.89 1.60", "O 1.46 3.89 -1.60", "O -1.46 -3.89 -1.60"], "highest_saddle": ["Co 0.00 0.00 0.00", "O -1.48 0.97 -0.76", "O -0.97 -1.48 0.76", "O 1.48 -0.97 -0.76", "O 0.97 1.48 0.76", "Sn 2.61 0.02 0.84", "Sn 0.02 -2.61 -0.84", "Sn -0.02 2.61 -0.84", "Sn -2.62 -0.02 0.84", "O 1.46 -0.88 2.32", "O -1.46 0.88 2.32", "O 0.88 1.46 -2.32", "O -0.88 -1.46 -2.32", "Sn 0.01 -2.40 2.41", "Sn -0.01 2.40 2.41", "Sn 2.40 0.01 -2.41", "Sn -2.40 -0.01 -2.41", "O 3.33 0.93 -0.81", "O -0.93 3.33 0.81", "O 0.93 -3.33 0.81", "O -3.33 -0.93 -0.81", "O 1.49 3.90 -0.80", "O -1.49 -3.90 -0.80", "O 3.90 -1.49 0.80", "O -3.90 1.49 0.80", "O 3.34 0.95 2.46", "O -0.95 3.34 -2.46", "O -3.34 -0.95 2.46", "O 0.95 -3.34 -2.46", "O -1.44 0.90 -3.98", "O 0.90 1.44 3.98", "O -0.90 -1.44 3.98", "O 1.44 -0.90 -3.98"]}, "warnings_in_any_run_including_those_set_aside": {"cutoff_below_recommended": "The cutoff of 420 eV is below the recommended 500 eV.", "changed_orbitals": "An atom's p, d or f electrons moved to other orbitals or atoms between two SCF runs.", "changed_spin": "The magnetic moment of an atom or the cell changed by 0.6 Bohr magnetons between two SCF runs.", "neb_electronic_states": "The barrier may be based on energies from two different electronic states.", "lost_moment": "An atom or the cell lost its initial magnetic moment.", "band_order_not_read": "Two electronic states cross at the path's highest point.", "neb_end_point": "The last end point has a residual force of 0.0592 eV/Å, so the barrier from this end point is underestimated."}, "run_times": ["a first look at one charge, with several r²SCAN relaxations side by side, in our DFT code (73 atoms): 955 s on 16 vCPUs (AMD EPYC).", "a stretch of the search, which is many r²SCAN relaxations and elastic bands, in our DFT code, 3 runs (73 atoms): 418 to 6,910 s each on 16 vCPUs (AMD EPYC).", "r²SCAN single point, in our DFT code, 6 runs (73 atoms): 20 to 34 s each on 16 vCPUs (AMD EPYC).", "a stretch of the search, which is many r²SCAN relaxations and elastic bands, in our DFT code, 2 runs (271 atoms): 5,853 to 7,215 s each on 32 vCPUs (AMD EPYC).", "r²SCAN single point, at the higher cutoff and on the finer mesh, in our DFT code, 4 runs (271 atoms): 773 to 1,793 s each on 16 vCPUs (AMD EPYC).", "relaxations in r²SCAN and then in HSE06, in our DFT code, 2 runs (73 atoms): 230 to 245 s each on 16 vCPUs (AMD EPYC).", "elastic bands in r²SCAN and then in HSE06, with their ends' relaxations, in our DFT code, 2 runs (73 atoms): 810 to 1,741 s each on 16 vCPUs (AMD EPYC).", "HSE06 single point, in our DFT code, 2 runs (73 atoms): 124 to 161 s each on 16 vCPUs (AMD EPYC)."]}